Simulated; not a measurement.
{"formula": "Ca2AgTaO6", "space_group": "P2_1/m", "property": "band gap", "method": {"name": "HSE06, without phonons or spin–orbit coupling, but for the values that name the coupling", "program": "dft", "known_error": "In our one test on a compound with trivalent Cu, Ag or Au, the mixed-valent AgO, HSE06's gap was a few tenths of an eV narrower than the measured one, though it often overstates other metals' gaps between d levels."}, "notes": ["HSE06's band edges were sought on its k-mesh, at points where the ground state's bands lie at or near their edges, and where its own levels pointed to a narrower gap. So a place that symmetry doesn't fix is usually taken from those bands, and is only rough.", "The change that spin–orbit coupling makes to the gap is from HSE06 made self-consistent with it.", "Coordinates of k are in the reciprocal axes of the conventional cell."], "values": {"band_gap_eV": 1.67, "gap_type": "indirect", "valence_top_at": "zone-boundary point k = (0.5, 0, 0)", "conduction_bottom_at": "Γ", "least_direct_gap_eV": 1.87, "least_direct_gap_at": "near k = (0.25, 0, −0.28)", "band_gap_with_spin_orbit_eV": 1.67, "least_direct_gap_with_spin_orbit_eV": 1.87}, "structure": {"cell": {"a": 5.888, "b": 7.519, "c": 5.969, "beta": 102.72}, "sites": [["Ag", "2a", 0, 0, 0], ["Ca", "2e", 0.035, 0.25, 0.5519], ["Ca", "2e", 0.5262, 0.25, 0.0693], ["Ta", "2d", 0.5, 0, 0.5], ["O", "2e", 0.1097, 0.25, 0.9444], ["O", "2e", 0.3954, 0.25, 0.4539], ["O", "4f", 0.2343, 0.5498, 0.6338], ["O", "4f", 0.3291, 0.5455, 0.1725]], "relaxed_in": "r²SCAN", "starting_structure": "a calculated one from the Materials Project"}, "ground_state": {"method": "r²SCAN", "program": "dft", "energy_above_hull_meV_per_atom": 63, "band_gap_eV": 0.83, "band_gap_with_spin_orbit_eV": 0.82, "magnetic_order": "none"}, "notes_on_the_results": {"notes": ["In hindsight, the test on AgO probably shows no error of HSE06's."]}, "run_times": {"this_property": ["HSE06 single point with band energies, 2 runs (20 atoms): 30 s (20 k-points, bands at 2 k-points) and 38 s (60 k-points, bands at 10 k-points) on 16 vCPUs (AMD EPYC).", "HSE06+SOC single point with band energies (20 atoms, 20 k-points, bands at 2 k-points): 59 s on 32 vCPUs (AMD EPYC).", "Together these used 50 vCPU-minutes."]}}